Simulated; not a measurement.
{"step": "HCOOH* → HCOO* + H*", "covered_by": "CO*, 10 in the cell, or 9.8 a nm²", "face": "Ru(0001)", "about": "Part of a network of reactions for the thermal atomic layer deposition of Ru on itself. The slab was cut from the crystal at rev-vdW-DF2's lattice (a = 2.711, c = 4.276 Å), and is 6.4 Å thick, with its lowest 50% of atoms held. In rev-vdW-DF2's tests of this slab with Cl, CO and an adatom, a finer k-mesh than the energies' moved an energy of adsorption by up to 0.01 eV (0.5%), a wider cell (where the site was the same) by 0.01 eV (0.6%), and more held layers by 0.07 eV (3.3%), where the percentages are of those energies' mean size.", "method": "Plane-wave PAW DFT in our DFT code. rev-vdW-DF2 made the structures and vibrations, from starts that learned potentials proposed, and r²SCAN+rVV10, optB88-vdW and RPBE are single points on those structures. optB88-vdW is close kin to rev-vdW-DF2, so their agreement shows little. RPBE has no dispersion, so it binds large fragments too weakly, to the slab and to each other. A star marks what is adsorbed. Energies are electronic, with no zero-point energy unless they say so. PET-MAD ran with D3 dispersion. The slab is Ru64, with its lowest 32 atoms held, in a cell of 1.02 nm² by 22.5 Å, with a dipole correction. Its k-mesh is 2×2 shifted for structures and 3×3 shifted for energies, which are extrapolated from a Gaussian smearing of 0.2 eV. Each energy had a search for lower electronic states. rev-vdW-DF2's also tested for a magnet, and the other methods have spin only where it found one. In a bond or a structure the slab's atoms are marked (s) and the layer's (l), and z is from the slab's highest atom under the layer alone. Atoms count as bonded within 1.22 times the sum of their covalent radii plus 0.1 Å, and hollows of different stacking aren't told apart. Wavenumbers are with the slab held still, so by the reduced mass the stretch of a bond to one of its atoms is too low, by up to about half where that atom is much the lighter. The layer is held still too, so the stretch of a heavy atom's bond to one of its light atoms can be several times too low. The layer's copies are spectators, and whatever the equation names is added to them. Every structure has that same count, which stay whole on the slab but are arranged anew, and its energy is taken against the layer alone, as its own search arranged it, which needn't be the lowest way. What is added can squeeze the spectators into the rest of a small cell, which can cost more than on a wide face at this coverage. Only a metal atom that is added, bare or in a complex, may bond to spectators, and not if one of its ligands is their like. Any other bond to one counts as another species, and so as another step. Whether such a layer would form, or last at a process's temperature, isn't tested here. Each reactant and product is at its lowest found, in a cell of its own with the whole layer.", "the_layer_alone_in_rev-vdW-DF2": {"copies_by_their_bonds": {"C to 3 Ru": 7, "C to 1 Ru": 3}}, "search": "The learned potential PET-MAD began 18 scans and 40 guesses with the bonds half made, tried tops in 112 further arrangements of the spectators, and refined the lowest. DFT tried 3 of its lowest paths, and a lower one may exist. Moves between sites, of the spectators too, are taken to be faster than the step.", "known_errors": ["Against 15 barriers of small molecules on Ru, Rh, Ir and NiAl, derived from measurements (three are those of functionals that match molecular beams, one of them RPBE), the mean absolute error was 0.41 eV (46% of the mean size) in rev-vdW-DF2, 0.50 (55%) in r²SCAN+rVV10, 0.35 (39%) in optB88-vdW and 0.16 (18%) in RPBE. On average rev-vdW-DF2 put the 7 from the gas 0.56 eV (77%) too low, the 5 splittings on the surface 0.29 eV (31%) too low and the 3 recombinations 0.28 eV (22%) too high. In rev-vdW-DF2, 29 differences between them of over 0.2 eV (0.87 on average) were 58% off, and 86% had the right sign. So rev-vdW-DF2 missed our pass mark (0.2 eV and 25%, with differences under 50% off and 85% right in sign). RPBE met it. Trends between faces are barely tested. No measured case had a halogen, a precursor or a large ligand, or was on Mo or a silicide.", "That check is of clean faces. Among spectators only two values were checked, water's binding among O on Ru and CO's barrier to burning among O on Rh (with 0.44 of a layer, against the measured 0.5), and the mean absolute error was 0.18 eV (20% of the mean size) in rev-vdW-DF2, 0.33 (37%) in r²SCAN+rVV10, 0.18 (21%) in optB88-vdW and 0.27 (30%) in RPBE. These are too few for a pass.", "A lower arrangement may exist. A fragment that is no step's reactant has seldom had such a start.", "Of 161 random states and tops on covered faces, a search twice as long from another seed found one lower by over 0.1 eV for 29 (18%), by 1.12 eV at most, and only a higher one for 25. It found one for 1 of the 2 that had none.", "In 14 random cases with no spin in the narrower cells, VASP's r²SCAN+rVV10 gave the saddles' heights over their two ends within 0.008 eV of this program's on average (1.0% of their mean size), and 0.04 eV at worst."], "outcome": "The top is a saddle that was converged on DFT's forces, with a negative curvature along its mode. DFT relaxations from its two sides gave the structures before and after it. Those could stop at 0.05 eV/Å, so either may be a shelf and no true minimum.", "top_above_the_reactants_eV": {"covered": {"rev-vdW-DF2": 0.8, "r²SCAN+rVV10": 0.82, "optB88-vdW": 0.85, "RPBE": 1.05, "range": "0.25 eV, 28% of their mean size (0.05 eV without RPBE)"}, "clean": {"rev-vdW-DF2": 0.31, "r²SCAN+rVV10": 0.32, "optB88-vdW": 0.33, "RPBE": 0.39}}, "top_above_the_free_molecule_eV": {"covered": {"rev-vdW-DF2": -0.4, "r²SCAN+rVV10": -0.59, "optB88-vdW": -0.43, "RPBE": 0.96, "range": "1.55 eV, 261% of their mean size (0.19 eV without RPBE)", "signs": "differ, but only by RPBE's"}, "clean": {"rev-vdW-DF2": -0.53, "r²SCAN+rVV10": -0.7, "optB88-vdW": -0.54, "RPBE": 0.2}}, "top_above_the_products_eV": {"covered": {"rev-vdW-DF2": 1.22, "r²SCAN+rVV10": 1.37, "optB88-vdW": 1.23, "RPBE": 1.03, "range": "0.34 eV, 28% of their mean size (0.15 eV without RPBE)"}, "clean": {"rev-vdW-DF2": 1.39, "r²SCAN+rVV10": 1.55, "optB88-vdW": 1.39, "RPBE": 1.24}}, "reaction_energy_eV": {"covered": {"rev-vdW-DF2": -0.42, "r²SCAN+rVV10": -0.55, "optB88-vdW": -0.38, "RPBE": 0.02, "range": "0.57 eV, 166% of their mean size (0.17 eV without RPBE)", "signs": "too near zero to tell"}, "clean": {"rev-vdW-DF2": -1.07, "r²SCAN+rVV10": -1.23, "optB88-vdW": -1.06, "RPBE": -0.86}}, "rise_of_the_top_from_the_clean_face_eV": {"rev-vdW-DF2": 0.13, "r²SCAN+rVV10": 0.11, "optB88-vdW": 0.11, "RPBE": 0.76, "range": "0.65 eV, 234% of their mean size (0.02 eV without RPBE)", "signs": "agree"}, "rates": {"about": "By transition-state theory, at kT/h over the highest in free energy of the top and the two sides, with no tunnelling, diffusion or count of equivalent paths. Where two fragments meet, a constant is per site, and is to be multiplied by both coverages. The adsorbate's atoms vibrate harmonically on a rigid slab, with imaginary modes and those under 50 cm⁻¹ raised to that, which understates the entropy of what is loosely bound. They leave out the layer's own vibrations and the entropy of its arrangements.", "°C": [200, 300, 400], "forward": {"rev-vdW-DF2_zero_point_change_to_the_top_eV": -0.23, "rev-vdW-DF2_prefactor_over_the_top_at_300_°C_per_s": "2.3e+12", "log10_rate_constant_per_s": {"rev-vdW-DF2": [6.2, 7.3, 8.1], "r²SCAN+rVV10": [6.0, 7.2, 8.0], "optB88-vdW": [5.7, 6.9, 7.8], "RPBE": [3.5, 5.1, 6.2], "range": [2.7, 2.2, 1.9], "range_without_RPBE": [0.5, 0.4, 0.3]}}, "backward": {"rev-vdW-DF2_zero_point_change_to_the_top_eV": -0.08, "rev-vdW-DF2_prefactor_over_the_top_at_300_°C_per_s": "2.4e+13", "log10_rate_constant_per_s": {"rev-vdW-DF2": [1.2, 3.4, 5.0], "r²SCAN+rVV10": [-0.4, 2.0, 3.8], "optB88-vdW": [1.1, 3.3, 4.8], "RPBE": [3.2, 5.0, 6.3], "range": [3.6, 3.0, 2.5], "range_without_RPBE": [1.6, 1.4, 1.2]}}, "from_the_gas": {"about": "Of an ideal gas that is trapped at every collision, and then either leaves or takes this step, on 15 sites a nm². It assumes a free way to where the path begins, which may be a ready hole in the layer, so the real chance may be orders of magnitude lower.", "collisions_per_site_and_s_at_10_Pa": [12000.0, 11000.0, 10000.0], "log10_chance_per_collision_if_the_way_in_is_free": {"rev-vdW-DF2": [0.0, -0.1, -0.4], "r²SCAN+rVV10": [0.0, 0.0, 0.0], "optB88-vdW": [0.0, -0.1, -0.3], "RPBE": [-13.2, -11.6, -10.4], "range": [13.2, 11.6, 10.4], "range_without_RPBE": [0.0, 0.1, 0.4]}}}, "in_rev-vdW-DF2": {"apart": {"HCOOH*": "O to 1 Ru", "H*": "H to 3 Ru", "HCOO*": "O to 2 Ru; O to 1 Ru"}, "along_the_path": {"before": {"eV_against_the_top_on_the_structures_mesh": -0.58, "parting_O4–H5_Å": 1.0, "bonded": "O to 1 Ru"}, "top": {"eV_against_the_top_on_the_structures_mesh": 0.0, "parting_O4–H5_Å": 1.36, "bonded": "O to 1 Ru; H to 1 Ru"}, "after": {"eV_against_the_top_on_the_structures_mesh": -0.69, "parting_O4–H5_Å": 2.28, "bonded": "O to 1 Ru (×2); H to 2 Ru"}}, "at_the_top": {"bonds_to_the_slab_Å": {"O1–Ru(s)": [2.1], "H5–Ru(s)": [1.87]}, "own_bonds_Å": {"O1–C2": 1.26, "C2–H3": 1.1, "C2–O4": 1.28}, "bader_charge_e": -0.3, "bader_charges_e": {"O1": -1.1, "C2": 1.57, "H3": 0.13, "O4": -1.05, "H5": 0.15}, "work_function_eV": {"the_layer_alone": 6.91, "with_it": 6.56}, "wavenumbers_cm-1": "959i 92 134 177 254 323 365 605 730 782 965 1266 1318 1497 2987", "to_the_nearest_spectators_Å": ["C2–O(l) 2.83", "C2–O(l) 2.91", "O1–C(l) 2.98"], "structure_Å": "O1 0.00 0.00 2.01; C2 -0.22 -0.98 2.77; H3 -0.18 -0.79 3.86; O4 -0.47 -2.19 2.41; H5 0.19 -2.55 1.28; Ru(s) 0.04 0.09 -0.09; Ru(s) 1.41 -2.25 -0.10; O(l) -3.03 -1.24 2.69; O(l) 2.65 -1.47 2.59; C(l) 2.48 1.58 1.53"}}, "doubts": ["The barrier to getting through the layer from the gas has no estimate here, and may be what limits this step."], "run_times": ["a search for a fragment's layers with the learned potential PET-MAD (104 atoms): 2,716 s on 16 vCPUs (AMD EPYC).", "anneals by molecular dynamics, and relaxations with a learned potential, and not DFT (84 atoms): 67 s on one shared H100.", "relaxations with a learned potential, and not DFT (84 atoms): 2 s on one shared H100.", "rev-vdW-DF2 relaxation of a slab in our DFT code, 4 runs (84 atoms): 60 to 220 s each on 16 vCPUs (AMD EPYC, Intel Xeon).", "rev-vdW-DF2 single point on a slab in our DFT code, with a search for lower electronic states, 3 runs (84 to 89 atoms): 22 to 403 s each on 16 vCPUs (AMD EPYC, Intel Xeon).", "a search for a fragment's poses with the learned potential PET-MAD (69 atoms): 489 s on 16 vCPUs (AMD EPYC).", "a search for a step's saddles with the learned potential PET-MAD, 2 runs (69 to 89 atoms): 1,134 to 1,310 s each on 16 vCPUs (AMD EPYC).", "a search for a fragment's poses among spectators with the learned potential PET-MAD (89 atoms): 754 s on 16 vCPUs (Intel Xeon).", "rev-vdW-DF2 search for a saddle and its ends in our DFT code, with the learned potential PET-MAD choosing the steps (89 atoms): 1,278 s on 16 vCPUs (AMD EPYC).", "r²SCAN+rVV10 single point on a slab in our DFT code, with a search for lower electronic states, 2 runs (84 to 89 atoms): 137 to 186 s each on 16 vCPUs (AMD EPYC, Intel Xeon).", "optB88-vdW single point on a slab in our DFT code, with a search for lower electronic states, 2 runs (84 to 89 atoms): 42 to 100 s each on 16 vCPUs (AMD EPYC, Intel Xeon).", "RPBE single point on a slab in our DFT code, with a search for lower electronic states, 2 runs (84 to 89 atoms): 32 to 62 s each on 16 vCPUs (AMD EPYC).", "rev-vdW-DF2 force constants of an adsorbate by finite differences in our DFT code (89 atoms): 462 s on 16 vCPUs (AMD EPYC)."]}